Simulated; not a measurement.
{"formula": "Rh2Ge3Se3", "space_group": "R-3", "property": "self-trapping of a carrier as a small polaron", "of": {"carrier": "hole"}, "method": {"name": "r²SCAN supercell at one k-point, searched from several distortions in PBEsol, with the carrier's self-interaction avoided by taking its energy from an orbital of the distorted, neutral cell and its forces from a run with a twentieth of it", "program": "VASP 6.6.1, with our DFT code for the permittivities", "known_error": "In 34 cases in oxides and halides, of which only three were free holes, it agreed with measurement on whether a carrier traps itself."}, "notes": ["Only a few of the crystal's bonds and sites were distorted, so a trap elsewhere isn't ruled out."], "values": {"trapping_energy_eV": 0.0}, "structure": {"cell": {"a": 12.125, "c": 14.93}, "sites": [["Rh", "6c", 0, 0, 0.2469], ["Rh", "18f", 0.0011, 0.4973, 0.2491], ["Ge", "18f", 0.0106, 0.174, 0.8391], ["Ge", "18f", 0.0587, 0.6036, 0.106], ["Se", "18f", 0.0242, 0.1866, 0.3338], ["Se", "18f", 0.0509, 0.597, 0.5966]], "relaxed_in": "r²SCAN", "starting_structure": "a calculated one from the Materials Project"}, "ground_state": {"method": "r²SCAN", "program": "our DFT code", "energy_above_hull_meV_per_atom": 0, "magnetic_order": "none"}, "notes_on_the_results": {"notes": ["The supercell has 64 atoms, and its images lie 12.1 Å apart. In that cell, at one mean-value k-point, away from Γ, VASP relaxed four starting distortions with PBEsol, in which none bound the hole, and then the likeliest of them with r²SCAN. In r²SCAN, at that k-point, the undistorted cell's highest filled orbital is 43% on Rh, 35% on Se and 22% on Ge, counting only what lies within spheres about the atoms.", "No self-trapped hole was found. From the likeliest starting structure it spread too far to count as localised in both functionals, even when the forces that it exerts on the atoms were artificially increased. So the trapping energy is given as 0. A large polaron, wider than the cell, isn't ruled out.", "A starting distortion around a single atom was calculated for Rh and Se, and for no other element. A lower state may have been missed, since the starting structures covered none of the two sites of Ge and one of the two sites of Rh. Much of the valence-band top lies on Rh.", "The remaining notes are on the crystal's structure and ground state.", "At its size, the gap in r²SCAN is typically 20 to 40% too narrow, by our tests, and can be under half the real one."]}, "run_times": {"this_property": ["Our DFT code, r²SCAN single point (32 atoms, 3×3×3 k-mesh): 26 s on 4 vCPUs (AMD EPYC).", "Our DFT code, r²SCAN DFPT Γ-point phonons, permittivity and Born charges with their ground state (32 atoms, 54 k-points, further k-points of its own for the field's response): 10 min on 16 vCPUs (AMD EPYC)."]}}